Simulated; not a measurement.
{"formula": "YScO3", "space_group": "Ibca", "property": "barrier to an ion's migration", "of": {"ion": "Y", "charge": 3, "mechanism": "vacancy", "path": "the easiest"}, "method": {"name": "r²SCAN in a supercell, on paths from nudged elastic bands in the learned potential PET-MAD", "program": "The DFT code, with UPET 0.3.1 and ASE 3.30 for the paths"}, "notes": ["The barrier is the least energy, above the lowest form of one isolated vacancy, at which the hops that were found join into an endless path. The energy to make the vacancy, its binding to other defects, and zero-point motion are left out.", "The supercell has 80 atoms and repeats every 10.2 Å, with the crystal's lattice held. The vacancy is made by removing Y³⁺, against a uniform background charge, so no polaron goes with it. A real vacancy may take a lower charge than that.", "The potential's own figures and the size corrections come from structures that the learned potential PET-MAD relaxed and DFT didn't. The potential was trained on r²SCAN, and has no notion of charge.", "Each energy has its own size correction, for the strain between the defect and its periodic copies, which the potential finds in a cell of 320 atoms. By a sum over point charges, the charge's interaction with its copies makes the barrier too high by about 1.4 eV divided by the static permittivity, which wasn't calculated.", "An element's sites are numbered in the order in which the structure lists them.", "The search follows a limited number of forms and hops, and can miss a lower path.", "Fixed settings of the search for hops, unless a run says otherwise: BFGS relaxes the defect's forms to 0.015 eV/Å or for 150 steps, whichever comes first. Each hop is first relaxed halfway along, in up to 5 of the roomiest ways past the atoms in between. Only hops that may bear on a barrier, and a few more, get a band, by one of those ways. Another way gets one only if its middle lies below that band's top, so a lower way can be missed. A band starts with 5 to 9 images between its ends, and has springs of 1 eV/Å² and the improved tangent. FIRE moves it to 0.3 eV/Å or for 25 steps, and then, with its top image climbing and looser limits for the others, to 0.04 eV/Å or for 80 steps. A band that passes a resting place is split there. A top image that hasn't settled is then moved on its own, by BFGS. A hop is given up if its ends relax to other places, if over 0.12 eV/Å is left on its top image, or if an atom jumps over 2.2 Å between images. In a larger cell BFGS relaxes each form and saddle to 0.01 eV/Å or for 110 steps, with a saddle kept from moving along its band. Any band still running 120 minutes into the search is stopped, and so is any relaxation at 180 minutes.", "Fixed settings of DFT's correction of a hop: it takes up to 10 quasi-Newton steps, which start from the potential's force constants and move no atom over 0.2 Å. They end once the next is predicted to change the energy by under 0.02 eV, or 0.06 after the last that is allowed, and that change is added. A saddle whose first forces reach 0.15 eV/Å (rms) is also tested by a step off it, if any step is left.", "The remaining notes are on the crystal's structure and ground state.", "The gap in r²SCAN is typically 20 to 30% too narrow, by our tests."], "caution": "Some of these results are doubtful; see the notes after them.", "values": {"barrier_by_its_own_sites_alone_eV": 1.72, "path_crosses_the_crystal": "along a", "hops_calculated_in_DFT": [{"between": "Y1 and Y2", "length_Å": 3.86, "saddle_above_the_lowest_form_eV": 1.72}], "energy_above_the_lowest_form_eV": {"Y1": 0.0, "Y2": 0.14}, "neighbours_of_the_moving_ion": {"at_the_limiting_saddle": "3 O at 2.07 to 2.26 Å", "nearest_other_atom_there": "O at 2.43 Å", "nearest_O_there_had_they_not_moved": "1.74 to 2.27 Å", "nearest_O_when_it_is_on_its_lattice_site": "6 at 2.23 to 2.27 Å"}, "size_correction_in_the_barrier_eV": -0.08, "by_the_learned_potential_alone": {"barrier_by_its_own_sites_alone_eV": 1.67, "energies_along_the_limiting_hop_without_size_correction_eV": [0.0, 0.58, 1.43, 1.75, 1.6, 1.42, 0.47, 0.22, 0.1], "limiting_hop_bows_by_Å": 0.8}}, "structure": {"cell": {"a": 10.187, "b": 10.213, "c": 10.293}, "sites": [["Y", "8d", 0.25, 0.0322, 0], ["Y", "8e", 0, 0.25, 0.0361], ["Sc", "8b", 0.25, 0.25, 0.25], ["Sc", "8c", 0.4626, 0, 0.25], ["O", "16f", 0.1098, 0.1505, 0.8744], ["O", "16f", 0.1163, 0.1082, 0.1616], ["O", "16f", 0.1577, 0.1224, 0.6182]], "relaxed_in": "r²SCAN", "starting_structure": "an ordered model of a disordered alloy, made by putting other elements into a structure from the Materials Project or the Crystallography Open Database and relaxing it with the learned potential PET-OMat"}, "ground_state": {"method": "r²SCAN", "program": "dft", "energy_above_hull_meV_per_atom": 38, "magnetic_order": "none"}, "notes_on_the_results": {"notes": ["Only hops between Y's own sites were tried, and the limiting one is 3.86 Å long, while Sc has like sites 3.37 Å from them. A path by way of those is probably lower, so this needn't be Y's real barrier. In three zinc-blende alloys, an ion's barrier by such long hops was 1.7 to 2.3 times that by short ones, at a composition where it had most of the sites.", "As the potential relaxes it, without DFT, the vacancy is lowest at Y1. It is 0.12 eV higher at Y2.", "On the potential's vacancy and saddle, r²SCAN found forces of 0.12 eV/Å (rms). Relaxing them in r²SCAN moved atoms by up to 0.05 Å. That took 1 step for the vacancy and 1 step for the saddle.", "Of 10 candidate hops, the potential has a finished band for 3. With no correction for the cell's size, it has the limiting hop's top at 1.75 eV. The lowest hops that this calculation left to the potential are one from Y1 to Y2, of 3.40 Å, with its top at 2.56 eV; one from Y1 to Y1, of 5.19 Å in the bc plane, at 4.75 eV.", "By the potential alone, on structures that it relaxed and with its size corrections, joining hops into one network in the ab plane takes 0.78 eV more than its own easiest path.", "Joining hops into one network in all three directions takes 4.40 eV, by a calculation that rests partly on structures which only the potential relaxed. The 4.40 eV is by Y's own sites alone, and a path by way of Sc's is probably lower.", "In the supercell the potential has 1.75 eV for the saddle that limits its own easiest path, and on the same structures, with no atom moved, a second potential, PET-OMat, has 1.59 eV.", "The remaining notes are on the crystal's structure and ground state.", "Another structure of this formula, one from the Materials Project in space group Pnma, lies 23 meV per atom below the crystal."]}, "run_times": {"this_property": ["The learned potential PET-MAD, relaxations and nudged elastic bands for a vacancy's hops, then single points of the smaller cell in PET-OMat (79 atoms, at least 3 paths, minima and saddles relaxed again with 319 atoms): 6.8 min on 16 vCPUs (Intel Xeon).", "The learned potential PET-MAD, finite-difference Hessian to precondition DFT's steps, 3 runs (79 atoms): 60 to 61 s each on 4 vCPUs (Intel Xeon), summing to 3.0 min.", "r²SCAN single point, 6 runs (79 atoms, 1 k-point, charged cell): 24 to 25 s each on 4 vCPUs (AMD EPYC), summing to 2.4 min.", "Together these used 2.2 vCPU-hours."]}}